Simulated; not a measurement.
{"formula": "Cu2AlBS4", "space_group": "I-4", "property": "Seebeck coefficient against doping and temperature", "of": {"carriers": "holes"}, "method": {"name": "Boltzmann equation at a constant relaxation time, on r²SCAN's bands with spin–orbit coupling", "program": "The DFT code and BoltzTraP2 26.3.1"}, "notes": ["BoltzTraP2 interpolated the bands from 220 k-points that symmetry leaves distinct, and misses further points near the edges by about 1 meV.", "Each mass is that of one parabolic band with as many holes and the same conductivity or Seebeck coefficient.", "The values without an axis are for grains of all orientations side by side.", "While one sign of carrier conducts, the coefficient depends on how the relaxation time changes with energy, and not on its length. The second set of values has scattering in proportion to the density of states, which in doped crystals missed measurements by more, nearly always falling short, and sometimes had the wrong sign.", "Doping only moves the Fermi level in the static crystal's bands, which is crude at 10²¹ per cm³. Phonon drag and polarons are left out, and whether the crystal can be so doped or so heated isn't calculated.", "The remaining notes are on the crystal's structure and ground state.", "r²SCAN puts Cu's and Ag's filled d levels too high, so such a compound's gap is typically 0.6 to 1.1 eV too narrow, and can close."], "caution": "Some of these results are doubtful; see the notes after them.", "values": {"net_doping_per_cm3": [1e+18, 1e+19, 1e+20, 1e+21], "seebeck_coefficient_microvolt_per_K": {"300 K": [616, 420, 246, 122], "600 K": [760, 562, 367, 188], "900 K": [814, 616, 418, 226]}, "seebeck_coefficient_with_scattering_by_density_of_states_microvolt_per_K": {"300 K": [480, 285, 116, 27], "600 K": [631, 434, 242, 90], "900 K": [721, 523, 327, 154]}, "seebeck_coefficient_by_axis_microvolt_per_K": {"a": {"300 K": [628, 432, 254, 124], "600 K": [765, 567, 371, 190], "900 K": [818, 619, 422, 228]}, "c": {"300 K": [596, 402, 234, 117], "600 K": [751, 553, 359, 182], "900 K": [808, 610, 412, 221]}}, "conductivity_over_relaxation_time_1e18_per_ohm_m_s": {"300 K": [0.019, 0.19, 1.8, 15], "600 K": [0.013, 0.13, 1.3, 11], "900 K": [0.0098, 0.098, 0.97, 8.9]}, "conductivity_over_relaxation_time_by_axis_1e18_per_ohm_m_s": {"a": {"300 K": [0.017, 0.17, 1.7, 14], "600 K": [0.013, 0.13, 1.3, 11], "900 K": [0.0097, 0.097, 0.96, 8.9]}, "c": {"300 K": [0.022, 0.22, 2.0, 15], "600 K": [0.014, 0.14, 1.3, 12], "900 K": [0.01, 0.1, 0.99, 9.0]}}, "fermi_level_below_the_valence_band_top_eV": {"300 K": [-0.11, -0.04, 0.02, 0.11], "600 K": [-0.3, -0.18, -0.06, 0.07], "900 K": [-0.53, -0.35, -0.18, 0.01]}, "conductivity_mass_in_electron_masses": {"300 K": [1.5, 1.5, 1.6, 1.9], "600 K": [2.2, 2.2, 2.2, 2.5], "900 K": [2.9, 2.9, 2.9, 3.2]}, "seebeck_mass_in_electron_masses": {"300 K": [2.6, 2.6, 3.1, 4.6], "600 K": [3.9, 4.0, 4.0, 4.3], "900 K": [4.0, 4.0, 4.0, 4.0]}, "highest_power_factor_over_relaxation_time_1e10_W_per_m_K2_s": {"300 K": 22, "600 K": 40, "900 K": 46}, "doping_at_that_power_factor_per_cm3": {"300 K": 1e+21, "600 K": 1e+21, "900 K": 1e+21}, "seebeck_coefficient_at_that_power_factor_microvolt_per_K": {"300 K": 122, "600 K": 188, "900 K": 226}, "gap_of_these_bands_eV": 2.14}, "structure": {"cell": {"a": 5.122, "c": 9.85}, "sites": [["Cu", "2a", 0, 0, 0], ["Cu", "2c", 0, 0.5, 0.25], ["Al", "2b", 0, 0, 0.5], ["B", "2d", 0, 0.5, 0.75], ["S", "8g", 0.2192, 0.2794, 0.6362]], "relaxed_in": "r²SCAN", "starting_structure": "a calculated one, made by putting other elements into a structure from the Materials Project or the Crystallography Open Database and relaxing it with the learned potential PET-OMat"}, "ground_state": {"method": "r²SCAN", "program": "dft", "energy_above_hull_meV_per_atom": 12, "magnetic_order": "none"}, "notes_on_the_results": {"notes": ["The bands have a gap of 2.14 eV, against a gap of 2.15 eV without spin–orbit coupling.", "Within 0.3 eV of their top, the valence bands have maxima at Γ (one valley), at a point near k = (0.56, 0.04, 0) (4 valleys, with one spin, 0.13 eV lower), at a point near k = (0.56, 0.02, 0.01) (4 valleys, with one spin, 0.16 eV lower), at Γ (one valley, 0.16 eV lower) and further off at other points. Here k is in the reciprocal axes of the conventional cell. Valleys with a barrier of under 15 meV between them count as one. Where the coupling parts the spins, a valley that is named for a point may lie beside it.", "The highest power factor is sought among the dopings of 10¹⁷ to 10²¹ per cm³ that give the coefficient the carriers' own sign, and leave the Fermi level within 0.5 eV of the gap. At 300, 600 and 900 K it is still rising at one of those limits."], "on_the_method": {"known_error": "In our only tests with gaps over 1 eV in r²SCAN, on three oxides and TiCoSb, whose gaps reach 2.2 eV, it fell short of all 14 measured coefficients, typically by a third."}}, "run_times": {"this_property": ["r²SCAN+SOC single point with band energies, 3 runs (8 atoms, 75 k-points): from 13 s (bands at 48 k-points) to 22 s (bands at 142 k-points) on 16 vCPUs (AMD EPYC), summing to 50 s.", "BoltzTraP2, band interpolation and Boltzmann transport (8 atoms, 18 bands, 220 irreducible k-points): 11 s on 4 vCPUs (AMD EPYC).", "BoltzTraP2, band interpolation and search for valleys (8 atoms, 18 bands, 220 irreducible k-points): 4 s on 4 vCPUs (AMD EPYC).", "Together these used 14 vCPU-minutes."]}}